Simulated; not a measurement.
{"material": "amorphous Si₆₀B₂₃Al₁₇ oxynitride with 35% N", "family": "silicate glasses and oxynitrides", "design": {"base": "Si", "second": "Al", "second_percent": 17, "third": "B", "third_percent": 23, "fourth": null, "fourth_percent": 0, "nitrogen": 35}, "nominal_atomic_percent": {"Al": 6.71, "B": 9.08, "N": 21.18, "O": 39.33, "Si": 23.7}, "method": "One cell of this glass, which learned potentials quenched from the melt and DFT then relaxed. One cell's values scatter about the glass's. Springs kept the hot anions from pairing. So fast a quench leaves more disorder than a real glass has, and the composition may really crystallise or unmix. VASP then calculated the cells in r²SCAN+rVV10 at one k-point, without spin. A cell counts as relaxed if no force is over 0.15 eV/Å. A learned potential proposes how the ions follow a strain or a field, and directions in which it slides are pinned. That can leave one cell's modulus a fifth too high. The moduli are Voigt's averages, an upper bound. Neighbours are counted within 1.32 times the cation's usual distance to its three nearest anions, and their means are over the cations. The mean bond length averages each kind of bond's median. The formation energy is from the elements' crystals and molecules, whose runs had their own cutoff and k-meshes, with no correction. The electrons' responses are plain r²SCAN's. The spectrum is of independent electrons on a finer mesh, with the empty bands raised by HSE06's shift. Tauc's line is fitted where α is 30,000 to 200,000 per cm, and no gap is given where it ends well below the cells' lowest transitions. The index is at 633 nm, from ε∞ in a finite field, with that spectrum's dispersion.", "check_against_measurements": {"summary": "Against measurements on dense films and bulk glasses of oxides and oxynitrides, this method's mean error, and its root-mean-square error in a change, were: density 1% low and 5% (45 cases); Young's modulus 18% low and 21% (29 cases); index 1% high and 3% (34 cases); dielectric constant κ 3% low and 37% (76 cases); Tauc gap 13% low and 23% (31 cases, and 1 with no value). Over amorphous materials of all sorts, they were 1% high and 2% for 50 bond lengths, and 1% high and 13% for 53 coordination numbers. No formation energy or thermal conductivity was compared.", "properties": {"density": {"bar": "met", "least_change_taken_as_resolved": "12%"}, "Young's modulus": {"bar": "missed, with an error in a change of 21% (23% among films), against a bar of 11% and 64% for predicting no change", "least_change_taken_as_resolved": "26%"}, "refractive index": {"bar": "missed, with an error in a change of 4.1% among films, against a bar of 3.5% and 19% for predicting no change", "least_change_taken_as_resolved": "7%"}, "dielectric constant κ": {"bar": "missed, with an error in a change of 37% (45% among films), against a bar of 15% and 90% for predicting no change", "least_change_taken_as_resolved": "57%"}, "Tauc gap": {"bar": "missed, with an error in a change of 23%, against a bar of 9% and 39% for predicting no change", "least_change_taken_as_resolved": "26%"}, "mean bond length": {"bar": "missed, with an error in a change of 2.7% among films, against a bar of 2% and 22% for predicting no change", "least_change_taken_as_resolved": "4%"}, "mean coordination number": {"bar": "missed, with an error in a change of 13% (15% among films), against a bar of 10% and 69% for predicting no change", "least_change_taken_as_resolved": "17%"}}}, "caution": "Some of these results are doubtful; see the notes after them.", "atoms_in_the_cell": {"Al": 6, "B": 9, "N": 21, "O": 39, "Si": 24}, "density_g_per_cm3": 2.676, "youngs_modulus_gpa": 128.031, "mean_coordination": 3.795, "mean_bond_length_angstrom": 1.644, "formation_energy_ev_per_atom": -2.16, "static_dielectric_constant": 5.888, "refractive_index": 1.71, "tauc_gap_ev": 5.69, "bulk_modulus_gpa": 79.498, "shear_modulus_gpa": 51.978, "electronic_dielectric_constant": 2.871, "hse06_gap_between_levels_at_gamma_ev": 5.046, "failures": [], "structure_from_the_learned_potential": {"cubic_cell_side_angstrom": 10.489, "positions_angstrom": {"Al": [[6.126, 1.038, 5.157], [5.859, 8.188, 9.253], [1.284, 3.903, 0.037], [5.794, 0.606, 8.172], [0.086, 10.149, 8.282], [2.242, 1.191, 1.189]], "B": [[2.106, 5.357, 3.437], [3.514, 3.81, 4.925], [5.986, 0.876, 2.502], [9.572, 8.109, 6.097], [3.901, 10.203, 9.867], [8.007, 4.415, 7.434], [2.011, 2.921, 4.334], [0.125, 2.634, 2.404], [7.393, 4.979, 2.405]], "N": [[1.11, 9.42, 2.022], [9.282, 4.122, 5.042], [5.243, 3.647, 10.043], [0.477, 3.84, 1.669], [1.546, 9.973, 4.895], [2.814, 6.303, 2.564], [3.701, 8.932, 3.395], [6.592, 1.834, 1.586], [2.927, 2.501, 5.361], [2.701, 4.107, 3.79], [4.527, 0.943, 9.508], [9.442, 6.953, 5.522], [6.735, 4.767, 1.149], [5.321, 1.586, 6.692], [0.703, 5.606, 3.798], [9.163, 2.409, 2.793], [6.252, 9.937, 2.274], [6.097, 9.586, 5.05], [8.776, 0.087, 1.258], [4.434, 4.333, 5.885], [9.766, 9.394, 6.566]], "O": [[2.43, 5.151, 0.005], [0.736, 2.539, 3.871], [8.314, 8.058, 1.765], [0.131, 6.594, 1.386], [3.455, 6.601, 4.976], [2.836, 0.872, 2.754], [9.92, 1.216, 8.813], [0.598, 6.593, 8.58], [4.343, 8.969, 9.671], [2.568, 2.538, 0.061], [3.822, 9.285, 6.431], [7.576, 2.34, 4.922], [6.042, 9.283, 7.764], [8.177, 3.191, 7.99], [5.377, 1.312, 3.608], [0.509, 1.386, 1.673], [4.575, 6.334, 0.716], [8.711, 5.564, 2.26], [6.08, 6.409, 9.254], [7.032, 8.936, 10.262], [10.47, 4.214, 9.432], [2.629, 10.307, 0.094], [3.189, 6.071, 7.564], [0.328, 9.254, 9.823], [9.886, 1.352, 5.609], [2.361, 7.704, 0.255], [7.06, 4.589, 6.432], [5.405, 7.129, 6.492], [9.686, 10.182, 3.72], [8.236, 2.661, 0.068], [3.413, 3.023, 8.105], [8.87, 6.403, 10.064], [7.325, 0.931, 8.855], [8.769, 5.462, 7.792], [6.946, 4.63, 3.629], [5.508, 7.383, 3.374], [0.967, 5.296, 6.384], [1.648, 7.901, 6.628], [1.682, 10.351, 7.587]], "Si": [[8.522, 1.947, 8.942], [6.52, 3.164, 0.577], [1.621, 6.461, 7.323], [7.572, 4.019, 5.023], [10.36, 10.322, 5.222], [10.466, 5.271, 2.352], [5.468, 9.059, 3.539], [10.203, 10.378, 2.195], [10.289, 5.534, 5.254], [5.361, 8.777, 6.351], [9.854, 5.618, 8.98], [3.849, 7.23, 3.528], [9.051, 6.833, 1.085], [7.5, 9.391, 1.201], [4.077, 2.723, 6.639], [1.518, 9.027, 0.376], [2.335, 9.921, 3.345], [5.614, 5.405, 10.419], [3.962, 2.544, 9.543], [2.225, 9.403, 6.41], [2.969, 6.354, 0.87], [8.291, 1.693, 1.523], [4.225, 6.0, 6.29], [9.435, 2.479, 4.527]]}}, "structure_relaxed_by_dft": {"cubic_cell_side_angstrom": 10.473, "positions_angstrom": {"Al": [[6.12, 1.043, 5.154], [5.851, 8.164, 9.229], [1.291, 3.903, 0.029], [5.795, 0.598, 8.178], [0.077, 10.136, 8.271], [2.241, 1.19, 1.184]], "B": [[2.12, 5.344, 3.439], [3.515, 3.801, 4.915], [5.959, 0.885, 2.501], [9.549, 8.101, 6.095], [3.894, 10.181, 9.856], [7.987, 4.417, 7.425], [2.014, 2.902, 4.329], [0.13, 2.638, 2.399], [7.373, 4.982, 2.403]], "N": [[1.103, 9.397, 2.029], [9.263, 4.127, 5.042], [5.226, 3.646, 10.021], [0.489, 3.844, 1.665], [1.544, 9.961, 4.894], [2.825, 6.277, 2.547], [3.701, 8.908, 3.393], [6.575, 1.834, 1.578], [2.922, 2.477, 5.356], [2.704, 4.087, 3.781], [4.522, 0.94, 9.514], [9.416, 6.949, 5.515], [6.718, 4.771, 1.146], [5.318, 1.572, 6.699], [0.714, 5.612, 3.792], [9.152, 2.418, 2.783], [6.237, 9.93, 2.27], [6.093, 9.577, 5.039], [8.76, 0.09, 1.255], [4.421, 4.309, 5.893], [9.743, 9.389, 6.561]], "O": [[2.456, 5.134, 10.456], [0.727, 2.537, 3.866], [8.294, 8.05, 1.776], [0.141, 6.592, 1.37], [3.451, 6.561, 4.953], [2.839, 0.862, 2.746], [9.915, 1.227, 8.795], [0.603, 6.589, 8.574], [4.339, 8.947, 9.647], [2.564, 2.537, 0.07], [3.822, 9.261, 6.424], [7.556, 2.34, 4.911], [6.045, 9.266, 7.754], [8.143, 3.193, 7.982], [5.362, 1.323, 3.613], [0.511, 1.379, 1.666], [4.584, 6.364, 0.697], [8.705, 5.562, 2.264], [6.073, 6.389, 9.204], [7.016, 8.913, 10.244], [10.45, 4.208, 9.42], [2.615, 10.286, 0.095], [3.197, 6.071, 7.559], [0.309, 9.237, 9.813], [9.874, 1.366, 5.615], [2.354, 7.695, 0.247], [7.037, 4.597, 6.422], [5.402, 7.115, 6.466], [9.667, 10.175, 3.724], [8.227, 2.67, 0.068], [3.379, 2.994, 8.093], [8.844, 6.4, 10.051], [7.321, 0.928, 8.867], [8.766, 5.457, 7.774], [6.925, 4.634, 3.627], [5.514, 7.363, 3.367], [0.971, 5.282, 6.378], [1.645, 7.881, 6.605], [1.682, 10.324, 7.59]], "Si": [[8.513, 1.956, 8.934], [6.502, 3.168, 0.577], [1.625, 6.448, 7.316], [7.552, 4.019, 5.016], [10.345, 10.322, 5.223], [10.457, 5.274, 2.347], [5.47, 9.04, 3.533], [10.183, 10.361, 2.194], [10.278, 5.538, 5.246], [5.366, 8.763, 6.339], [9.838, 5.619, 8.973], [3.854, 7.205, 3.51], [9.039, 6.833, 1.087], [7.484, 9.381, 1.197], [4.06, 2.689, 6.633], [1.502, 9.011, 0.381], [2.333, 9.898, 3.344], [5.606, 5.404, 10.39], [3.95, 2.54, 9.531], [2.225, 9.386, 6.401], [2.974, 6.346, 0.853], [8.276, 1.697, 1.522], [4.227, 5.978, 6.277], [9.434, 2.488, 4.52]]}}, "notes_on_the_results": {"known_limit": "Over the 6 cells of amorphous Si₆₀B₂₃Al₁₇ oxynitride with 35% N, 8 of the 54 B atoms have only two neighbours. The learned potential's fast quench often leaves such atoms, so boron's coordination here, and the properties that depend on it, needn't be a real glass's."}, "run_times": ["melt and quench on the learned potential PET-MAD-S 1.6 (with VASP's single points, to correct its pressure), 6 runs (96 to 104 atoms): 4,041 to 5,951 s each on 4 vCPUs (AMD EPYC).", "r²SCAN+rVV10 relaxation in VASP, 6 runs (96 to 104 atoms): 115 to 322 s each on 16 vCPUs (AMD EPYC, Intel Xeon).", "r²SCAN response to a field in VASP, 4 runs (96 to 101 atoms): 503 to 702 s each on 16 vCPUs (AMD EPYC).", "r²SCAN+rVV10 force constants in VASP, 4 runs (96 to 101 atoms): 294 to 602 s each on 16 vCPUs (AMD EPYC, Intel Xeon).", "r²SCAN+rVV10 elastic constants in VASP, 6 runs (96 to 104 atoms): 373 to 671 s each on 16 vCPUs (AMD EPYC, Intel Xeon).", "HSE06 levels in VASP, 4 runs (96 to 101 atoms): 61 to 114 s each on 16 vCPUs (AMD EPYC, Intel Xeon).", "r²SCAN optical spectrum in VASP, 4 runs (96 to 101 atoms): 239 to 571 s each on 16 vCPUs (AMD EPYC, Intel Xeon)."]}